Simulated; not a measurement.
{"formula": "Y3Co13B2", "space_group": "P6/mmm", "property": "relaxed structure and formation energy", "method": {"name": "r²SCAN", "program": "dft", "known_error": "On magnetic metals in our tests, it missed measured formation enthalpies by 0.08 eV per atom and volumes by 2% on average. Its competing phases and elements may have used one too. Put on one zero, their energies agreed within 0.13 meV per atom in nine of ten, but about one magnetic run in fifty ended in another state."}, "notes": ["A learned potential took the relaxation's first steps, and DFT finished it. No distortion of lower symmetry was looked for, except any that an order of spins or orbitals brings, so the crystal may be unstable against one.", "The hull is built from a list of measured and predicted phases of these elements, in the same method. Most of those were relaxed by a learned potential and then loosely by DFT, which in a few left the potential's cell as it was.", "In our tests the cohesive energies of 22 transition metals missed by 0.4 eV per atom on average, and a compound carries its elements' errors in proportion.", "The states at the Fermi level are averaged over about 0.1 eV.", "A label such as Y1 counts that element's sites, in the structure's order.", "Our list of phases has no other structure of this formula, so none was compared.", "r²SCAN puts the magnetic metals Cr, Fe and Co too low in energy beside many of their compounds, so one that has been made can seem unstable, most of all where that element is among its competing phases. In our tests, the formation energies of CoSb, Co₂P, Zr₂Co, HfCo₂, FeGe, FeSi and Cr₃Si lay about 0.1 to 0.2 eV per atom above measured ones, but those of Pt's alloys with Cr or Fe (CrPt₃, FePt, FePt₃ and Fe₃Pt) lay about as far below.", "r²SCAN can give a metal moments that are too large, or that the real one lacks, and can choose the wrong order."], "values": {"formation_energy_eV_per_atom": -0.159, "energy_above_hull_meV_per_atom": 52, "cohesive_energy_eV_per_atom": 4.95, "band_gap_eV": 0.0, "states_at_fermi_level_per_eV_per_atom": 0.91, "unenhanced_sommerfeld_coefficient_mJ_per_K2_per_mol_of_atoms": 2.14, "density_g_per_cm3": 7.6, "volume_Å3_per_atom": 12.79, "magnetic_order": "ferromagnetic", "kind_of_order_is_decided_in_this_method": true, "net_moment_μB_per_formula_unit": 17.38, "dimensions_of_bonding": 3, "is_polar": false, "nearest_neighbours_Å": {"Co–B": 2.05, "Co–Co": 2.38, "Y–B": 2.89, "Y–Co": 2.89}, "neighbours": {"Y1": "6 B at 2.89 Å, 12 Co at 2.89 Å and 2 Y at 3.39 Å", "Y2": "18 Co (6 at 2.89, 6 at 3.15 and 6 at 3.17 Å) and 1 Y at 3.39 Å", "Co1": "8 Co (4 at 2.38 and 4 at 2.50 Å) and 4 Y at 3.15 Å [icosahedron]", "Co2": "9 Co (3 at 2.38, 3 at 2.44 and 3 at 2.89 Å) and 3 Y at 2.89 Å", "Co3": "2 B at 2.05 Å (90° apart), 6 Co (2 at 2.44 and 4 at 2.50 Å) and 4 Y (2 at 2.89 and 2 at 3.17 Å) [1 more Co at 2.91 Å]", "B": "6 Co at 2.05 Å and 3 Y at 2.89 Å [BCo₆Y₃ tricapped trigonal prism]"}, "lowest_mixture_of_other_formulas": [{"formula": "YCo11", "space_group": "I4_1/amd", "share_of_atoms": 0.453, "formation_energy_eV_per_atom": -0.06, "structure_is_from": "our own calculations"}, {"formula": "YCo2B2", "space_group": "I4/mmm", "share_of_atoms": 0.278, "formation_energy_eV_per_atom": -0.526, "structure_is_from": "the Materials Project"}, {"formula": "Y3Co8", "space_group": "Im-3m", "share_of_atoms": 0.269, "formation_energy_eV_per_atom": -0.14, "structure_is_by_analogy": true}], "energy_above_that_mixture_meV_per_atom": 52}, "structure": {"cell": {"a": 5.006, "c": 10.611}, "sites": [["Y", "1a", 0, 0, 0], ["Y", "2e", 0, 0, 0.3199], ["Co", "3g", 0.5, 0, 0.5], ["Co", "4h", "1/3", "2/3", 0.3218], ["Co", "6i", 0.5, 0, 0.137], ["B", "2c", "1/3", "2/3", 0]], "relaxed_in": "r²SCAN", "before_relaxation": {"source": "a calculated one from the Materials Project", "space_group": "P6/mmm", "cell": {"a": 4.983, "c": 10.833}, "sites": [["Y", "1a", 0, 0, 0], ["Y", "2e", 0, 0, 0.3235], ["Co", "3g", 0.5, 0, 0.5], ["Co", "4h", "1/3", "2/3", 0.318], ["Co", "6i", 0.5, 0, 0.1356], ["B", "2c", "1/3", "2/3", 0]]}}, "notes_on_the_results": {"notes": ["The formation energy is relative to hcp Y (ferromagnetic in r²SCAN, unlike the real metal; the moments lower it by about 40 meV per atom), ferromagnetic fcc Co (lower in r²SCAN than its usual form) and α-rhombohedral B.", "The relaxed crystal is itself among the listed phases, one from the Materials Project, and the Materials Project or the COD lists a sample in its space group."]}, "run_times": {"relaxation_and_ground_state": ["r²SCAN single point, 2 runs (18 atoms): 13 s (256 k-points, light settings) and 21 s (75 k-points, spin-polarised) on 4 vCPUs (AMD EPYC).", "r²SCAN single point, 11 runs (spin-polarised): from 10 s to 1.7 min (both of those: 18 atoms, 256 k-points, light settings) on 16 vCPUs (AMD EPYC), summing to 6.6 min.", "r²SCAN relaxation, 3 runs (spin-polarised): from 16 s (18 atoms, 256 k-points, 2 steps) to 93 s (36 atoms, 128 k-points, 7 steps) on 16 vCPUs (AMD EPYC), summing to 2.3 min.", "r²SCAN single point, 6 runs (spin-polarised): from 34 s to 10 min (both of those: 36 atoms, 128 k-points, light settings) on 16 vCPUs (AMD EPYC), summing to 17 min.", "r²SCAN single point (18 atoms, 256 k-points, spin-polarised, light settings): 3.0 min on 32 vCPUs (AMD EPYC).", "r²SCAN relaxation, 2 runs (36 atoms, 128 k-points, spin-polarised): 6.2 min (9 steps) and 11 min (10 steps) on 16 vCPUs (AMD EPYC).", "r²SCAN single point with band energies (18 atoms, 600 k-points, bands at 108 k-points, spin-polarised): 38 s on 16 vCPUs (AMD EPYC).", "Together these used 13 vCPU-hours."]}}